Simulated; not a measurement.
{"formula": "ZrCoGa", "space_group": "P-62m", "property": "dilute substitutional solute", "of": {"solute": "Ba"}, "method": {"name": "r²SCAN supercell, relaxed in a fixed cell and corrected for its strain", "program": "dft", "known_error": "In pure non-magnetic metals, plain r²SCAN missed 22 measured heats of solution by 0.13 eV on average and up to 0.5, 32 changes of volume by 0.6 Å³ and up to 3.8, with transition metals' the worst, and 18 bindings with a vacancy by 0.07 eV and up to 0.2, and all three heats at saturation were 0.3 to 0.7 eV too high; no compound was checked; no magnet was checked in this functional."}, "notes": ["One atom of Ba took the place of one of Zr or Ga or Co in a ferrimagnetic supercell of 54 atoms that repeats every 9.6 Å, and the atoms were relaxed in the fixed cell. Each of five unlike sites was calculated.", "An element's sites are numbered in the order in which the structure lists them.", "The remaining notes are on the crystal's structure and ground state.", "r²SCAN puts the magnetic metals Cr, Fe and Co too low in energy beside many of their compounds, so one that has been made can seem unstable, most of all where that element is among its competing phases.", "r²SCAN can give a metal moments that are too large, or that the real one lacks, and can choose the wrong order."], "caution": "Some of these results are doubtful; see the notes after them.", "values": {"replaces": "Zr", "heat_of_solution_from_its_element_eV": 3.14, "chemical_potential_of_the_replaced_atom_for_that_heat_from_its_element_eV": -0.87, "heat_of_solution_at_saturation_eV": null, "change_of_volume_Å3_per_solute_atom": 14.8}, "structure": {"cell": {"a": 7.006, "c": 3.277}, "sites": [["Zr", "3f", 0.3998, 0, 0], ["Co", "1a", 0, 0, 0], ["Co", "2d", "1/3", "2/3", 0.5], ["Ga", "3g", 0.7348, 0, 0.5]], "relaxed_in": "r²SCAN", "starting_structure": "a calculated one from the Materials Project"}, "ground_state": {"method": "r²SCAN", "program": "dft", "energy_above_hull_meV_per_atom": 5, "magnetic_order": "ferrimagnetic", "kind_of_order_is_decided_in_this_method": false}, "notes_on_the_results": {"notes": ["With the Ba on Co1, a check fails. It changes the moments of atoms over 5.3 Å away by up to 0.9 μB, so the supercell has left the crystal's magnetic state. So any figure below for the heat at saturation is only as calculated, and doesn't count as a value.", "Its heat of solution on Zr is 3.14 eV, counted from bcc Ba (space group Im-3m). That is for the growth of the host that favours the solute most, with a chemical potential, counted from the element at 0 K, of −0.87 eV for Zr, in equilibrium with solid ZrGa from the Materials Project, solid Co₂ZrGa from the Materials Project and solid Zr₃Co₂Ga₄ (structure by analogy). The heat would be 3.77 eV on Ga, 4.46 eV on Co1, 5.64 eV on Co2 and 5.69 eV on Co2, in the growth that favours each. So those differences needn't be site preferences. The Ba prefers the site of Zr to that of Ga by 1.01 eV where the host is grown poorest in Zr or Co, and the site of Zr to that of Ga by 0.26 eV where it is poorest in Ga. At saturation the heat on Zr is 3.53 eV, with chemical potentials, counted from the elements at 0 K, of −0.19 eV for Ba and −0.66 eV for Zr, in equilibrium with solid ZrGa from the Materials Project, solid Ba₅Ga₆ from the Materials Project and solid Ba₈Ga₇ from the Materials Project. The higher the heat at saturation, the less dissolves.", "With the Ba on Zr, relaxing moves the nearest atoms: 5 Co by 0.08 Å outwards on average; 6 Ga by 0.14 Å outwards on average. The Ba ends 0.11 Å off the site, and as nearest neighbours has 5 Co at 2.76 to 2.93 Å, 6 Ga at 2.96 to 3.15 Å and 1 Zr at 3.29 Å. By the cell's stress and the host's bulk modulus, each atom of Ba would swell the crystal by 14.8 Å³, or 96% of a mean atom's volume. For the fixed cell's strain, 0.08 eV has been taken off its energy there. For a large misfit, larger cells changed the heats by up to 0.2 eV in our three tests, and may change them by more. The Ba has next to no moment. It changes the crystal's net moment by +0.32 μB.", "On Ga the Ba would change the volume by +16.5 Å³, and has 4 Co at 2.51 to 2.88 Å, 6 Zr at 3.01 to 3.19 Å and 3 Ga at 3.12 to 3.15 Å. On Co2 it would change the volume by +24.9 Å³, ends 0.55 Å off the site, and has 1 Co at 2.63 Å, 6 Zr at 2.79 to 3.15 Å and 3 Ga at 2.97 Å. On Co2 it would change the volume by +24.2 Å³, ends 0.54 Å off the site, and has 1 Co at 2.66 Å, 6 Zr at 2.80 to 3.13 Å and 3 Ga at 2.96 Å.", "No site between the atoms was calculated. Each cell was relaxed again after the Ba had been pushed 0.3 Å off its place, so that no symmetry could hold it. That lowered the cell's energy by 0.04 eV for the lone Ba on Ga, and the results above are for that form. A lower form may still have been missed. Zero-point motion and the entropy of vibrations are left out.", "The remaining notes are on the crystal's structure and ground state.", "The magnetic order is undecided, since most of the net moment is that of Co spins, alone or in chains or layers, on which the other spins' couplings largely cancel, and no order was obtained that differs only in that these alternate."]}, "run_times": {"this_property": ["Choice of a supercell: 2 s on 16 vCPUs (AMD EPYC).", "r²SCAN single point, 9 runs (spin-polarised): from 77 s (9 atoms, 1,050 k-points) to 15 min (54 atoms, 175 k-points) on 16 vCPUs (AMD EPYC), summing to 60 min.", "r²SCAN relaxation in a fixed cell, 16 runs (54 atoms, 3×3×3 k-mesh, spin-polarised): from 59 s (4 steps) to 6.2 min (6 steps) on 16 vCPUs (AMD EPYC), summing to 60 min.", "Together these used 32 vCPU-hours.", "Its runs, timed or not, include those on the perfect crystal, but not any shared ones behind its elements' energies and its competing phases."]}}